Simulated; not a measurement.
{"formula": "Sr10(PO4)6S", "space_group": "P-3", "property": "electronic permittivity and Born charges", "method": {"name": "HSE06 perturbation theory, with the ions held, on the structure from r²SCAN", "program": "dft", "known_error": "In our tests of HSE06 on 19 crystals without moments, the electronic permittivity was typically 2% from the measured one, and at worst 35% too low."}, "notes": ["The indices and the reflectance, at normal incidence, hold well below the gap and above the vibrations, and the polarisability is by Clausius and Mossotti's relation. A single permittivity is a mean over directions, and the single index and the reflectance follow from the mean electronic permittivity. The principal indices are listed lowest first, and the birefringence is their spread.", "Tensors have x along a and y in the plane of a and b, and a Born tensor is that of the atom at its site's listed position, with a row for each direction of the field. An element's sites are numbered in the structure's order.", "The structure's stability wasn't tested in HSE06.", "The remaining notes are on the crystal's structure and ground state.", "The gap in r²SCAN is typically 20 to 30% too narrow, by our tests."], "structure": {"cell": {"a": 9.825, "c": 7.216}, "sites": [["Sr", "2d", "1/3", "2/3", 0.0192], ["Sr", "2d", "1/3", "2/3", 0.5212], ["Sr", "6g", 0.0133, 0.2584, 0.7583], ["P", "6g", 0.0299, 0.3993, 0.2527], ["O", "6g", 0.0661, 0.312, 0.4056], ["O", "6g", 0.0999, 0.3813, 0.0694], ["O", "6g", 0.1135, 0.5778, 0.2936], ["O", "6g", 0.1495, 0.6697, 0.7613], ["S", "1a", 0, 0, 0]], "relaxed_in": "r²SCAN", "starting_structure": "a measured one from the Crystallography Open Database"}, "values": {"electronic_permittivity": 2.78, "refractive_index": 1.67, "principal_refractive_indices": [1.664, 1.67, 1.67], "birefringence": 0.006, "reflectance_below_the_gap": 0.063, "electronic_polarisability_Å3_per_formula_unit": 53.7, "electronic_permittivity_tensor": [[2.79, 0, 0], [0, 2.79, 0], [0, 0, 2.77]], "born_charges_e": [{"site": "Sr1", "mean": 2.48, "tensor": [[2.55, -0.05, 0], [0.05, 2.55, 0], [0, 0, 2.34]]}, {"site": "Sr2", "mean": 2.54, "tensor": [[2.44, -0.08, 0], [0.08, 2.44, 0], [0, 0, 2.73]]}, {"site": "Sr3", "mean": 2.47, "tensor": [[2.52, 0.08, 0.23], [0.02, 2.33, -0.22], [0.21, -0.17, 2.56]]}, {"site": "P", "mean": 3.3, "tensor": [[3.44, 0.14, -0.07], [0.04, 3.39, 0.08], [-0.11, -0.07, 3.09]]}, {"site": "O1", "mean": -1.76, "tensor": [[-1.66, 0.23, -0.27], [0.26, -1.51, 0.31], [-0.23, 0.29, -2.09]]}, {"site": "O2", "mean": -1.77, "tensor": [[-1.54, 0.04, 0.38], [0.08, -1.61, -0.22], [0.4, -0.15, -2.14]]}, {"site": "O3", "mean": -1.79, "tensor": [[-1.56, 0.04, -0.05], [0.07, -2.45, -0.22], [-0.1, -0.18, -1.37]]}, {"site": "O4", "mean": -1.82, "tensor": [[-2.52, -0.38, -0.02], [-0.39, -1.53, -0.04], [0.01, -0.02, -1.4]]}, {"site": "S", "mean": -1.9, "tensor": [[-1.85, 0.04, 0], [-0.04, -1.85, 0], [0, 0, -1.99]]}]}, "ground_state": {"method": "r²SCAN", "program": "dft", "energy_above_hull_meV_per_atom": 0, "magnetic_order": "none"}, "run_times": {"this_property": ["HSE06 single point (41 atoms, 9 k-points): 32 s on 16 vCPUs (AMD EPYC).", "HSE06 DFPT permittivity and Born charges with their ground state (41 atoms, 9 k-points): 7.9 min on 32 vCPUs (AMD EPYC).", "Together these used 4.4 vCPU-hours."]}}